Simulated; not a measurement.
{"formula": "Zr3CoSi2", "space_group": "Pnma", "property": "Bader charges", "method": {"name": "r²SCAN, with Bader's analysis of the density", "program": "our DFT code", "known_error": "In our tests on over 100 crystals, our DFT code's and VASP's mean charges of an element differed by 0.01 e in the median, and by about 0.3 e at most, in perchlorates, where our DFT code's match a calculation with all the electrons."}, "notes": ["Sites are numbered by element in the order of the structure's list, and are given only where an element's atoms differ by 0.05 e or more.", "A Bader charge is not an oxidation state: in a salt it's usually smaller, and in an alloy it also counts how the atoms share the space.", "Our own script averages the atoms' charges, and gives any maximum of the density on a bond between two like atoms of a non-metal or metalloid to those atoms.", "Electrons between the atoms, as in an electride, count as an atom's unless the density has a maximum there.", "The remaining notes are on the crystal's structure and ground state.", "r²SCAN puts the magnetic metals Cr, Fe and Co too low in energy beside many of their compounds, so one that has been made can seem unstable, most of all where that element is among its competing phases."], "caution": "The crystal's structure or ground state is in some doubt; see the notes after the results.", "values": {"mean_charges_e": {"Zr": 1.41, "Co": -1.24, "Si": -1.5}, "charges_of_unlike_sites_e": {"Zr1": 1.4, "Zr2": 1.38, "Zr3": 1.46, "Si1": -1.68, "Si2": -1.33}, "mean_basin_volumes_Å3": {"Zr": 15.4, "Co": 16.3, "Si": 22.0}}, "structure": {"cell": {"a": 10.597, "b": 3.858, "c": 10.418}, "sites": [["Zr", "4c", 0.0511, 0.25, 0.1233], ["Zr", "4c", 0.2109, 0.25, 0.8062], ["Zr", "4c", 0.3799, 0.25, 0.065], ["Co", "4c", 0.1349, 0.25, 0.3597], ["Si", "4c", 0.3061, 0.25, 0.5025], ["Si", "4c", 0.4763, 0.25, 0.813]], "relaxed_in": "r²SCAN", "starting_structure": "a guess, made by putting other elements into a known structure and scaling its cell"}, "ground_state": {"method": "r²SCAN", "program": "our DFT code", "energy_above_hull_meV_per_atom": 49, "magnetic_order": "antiferromagnetic"}, "notes_on_the_results": {"notes": ["The remaining notes are on the crystal's structure and ground state.", "Only some starts reach its moments, and DFT often gives such a metal moments that the real one lacks, so this one's may not be real."]}, "run_times": {"this_property": ["Our DFT code, r²SCAN single point with Bader charges (24 atoms, 224 k-points, spin-polarised): 5.8 min on 16 vCPUs (Intel Xeon)."]}}